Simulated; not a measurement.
{"formula": "NH4InI3", "space_group": "Pmm2", "property": "Bader charges", "method": {"name": "r²SCAN+rVV10, with Bader's analysis of the density", "program": "our DFT code", "known_error": "In our tests on over 100 crystals, our DFT code's and VASP's mean charges of an element differed by 0.01 e in the median, and by about 0.3 e at most, in perchlorates, where our DFT code's match a calculation with all the electrons."}, "notes": ["A Bader charge is not an oxidation state: in a salt it's usually smaller, and in an alloy it also counts how the atoms share the space.", "Our own script averages the atoms' charges, and gives any maximum of the density on a bond between two like atoms of a non-metal or metalloid to those atoms.", "Electrons between the atoms, as in an electride, count as an atom's unless the density has a maximum there.", "The values leave out spin–orbit coupling."], "caution": "The crystal's structure or ground state is in some doubt; see the notes after the results.", "values": {"mean_charges_e": {"N": -1.13, "H": 0.49, "In": 0.91, "I": -0.58}, "mean_basin_volumes_Å3": {"N": 17.6, "H": 4.2, "In": 21.0, "I": 52.5}}, "structure": {"cell": {"a": 5.992, "b": 6.109, "c": 5.991}, "sites": [["N", "1a", 0, 0, 0], ["H", "2e", 0.1405, 0, 0.1002], ["H", "2g", 0, 0.1374, 0.9024], ["In", "1d", 0.5, 0.5, 0.4017], ["I", "1b", 0, 0.5, 0.4057], ["I", "1c", 0.5, 0, 0.3805], ["I", "1d", 0.5, 0.5, 0.899]], "relaxed_in": "r²SCAN+rVV10", "starting_structure": "a calculated one from the Alexandria database"}, "ground_state": {"method": "r²SCAN+rVV10", "program": "our DFT code", "energy_above_hull_meV_per_atom": 44, "magnetic_order": "none"}, "notes_on_the_results": {"notes": ["The basins leave out 3% of the cell, where the density is under 0.001 electrons per bohr³.", "The remaining notes are on the crystal's structure and ground state.", "The crystal's relaxation began in space group P1 with 9 atoms in the primitive cell, and ended within 0.03 Å of the higher symmetry of space group Pmm2.", "The crystal's strongest bonds, judged by their lengths, formed layers before its relaxation, and now form a three-dimensional network.", "In our runs, under 1% of the halogen-rich crystals that began from a measured structure were metals without moments. So the real crystal may distort, split its valences or take moments, and have a gap, though HSE06 seldom opened one in such a metal's own structure."]}, "run_times": {"this_property": ["Our DFT code, r²SCAN+rVV10 single point with Bader charges (9 atoms, 384 k-points): 15 s on 16 vCPUs (AMD EPYC)."]}}